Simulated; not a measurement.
{"series": "Ions by the loss of C4H6 from Fe(C4H6)(CO)ₙ, in the gas", "what_changes": "the number of CO ligands, n", "about": "These values are gathered from the members' own records, and the series may have further members that aren't given here. A pair of members is compared in the methods that have both. The methods disagree on it if two put it in opposite orders, each by more than any stated margin, and it's otherwise too close to tell if one is within that margin. Signs are counted likewise. A percentage is null where the mean size is within the margin. Agreement between methods doesn't show that they're right.", "quantities": [{"quantity": "the threshold at 0 K of dissociative ionisation, in eV", "methods_and_checks": ["A threshold is the least energy that an electron has to bring for the parts at rest, with no barrier or resonance calculated, and a negative one means that the step gives out energy. Single points in PySCF, in a triple-zeta basis with diffuse functions (quadruple zeta for CCSD(T)), on ωB97X-D3(BJ) structures, with a shared spin–orbit shift and, unless the value is vertical, zero-point energy. A member may never have been made. Each ion has the lowest form that any start reached. Other isomers weren't searched for, and may lie lower. The check that follows covers only the members that are marked as within it. On 16 measured thresholds of dissociative ionisation (of halomethanes, three hydrides and three carbonyls), ωB97M-V is off by a mean of 0.25 eV (2.1%), which passes the limit of 3% that was set beforehand, as do its trends."], "members": [{"member": "e⁻ + Fe(C4H6) → Fe⁺ + 1,3-C4H6 + 2 e⁻", "note": "The methods disagree on the spin of Fe⁺: the quartet is lower in ωB97M-V, by up to 0.13 eV. The relaxed Fe⁺ is taken as the sextet in every method.", "ωB97M-V": 8.81, "PBE0-D3(BJ)": 8.84, "r²SCAN-D4": 9.33, "B2GP-PLYP-D3(BJ)": 8.43, "CCSD(T)": 8.8}, {"member": "e⁻ + Fe(C4H6)(CO) → Fe(CO)⁺ + 1,3-C4H6 + 2 e⁻", "note": "ωB97M-V is 0.69 eV from CCSD(T) for this value, so the main value is unsure. CCSD(T) is unsure, since its triples move it by 0.94 eV for this value. Its own record has more doubts.", "ωB97M-V": 8.63, "PBE0-D3(BJ)": 8.98, "r²SCAN-D4": 9.68, "B2GP-PLYP-D3(BJ)": 8.88, "CCSD(T)": 9.32}, {"member": "e⁻ + Fe(C4H6)(CO)2 → Fe(CO)2⁺ + 1,3-C4H6 + 2 e⁻", "note": "The methods disagree on the spin of Fe(C4H6)(CO)2: the singlet is lower in r²SCAN-D4 and B2GP-PLYP-D3(BJ), by up to 0.87 eV. The relaxed Fe(C4H6)(CO)2 is taken as the triplet in every method. In the reference determinant of B2GP-PLYP-D3(BJ), Fe(C4H6)(CO)2 is a mixture of spins (⟨S²⟩ is 2.71, against 2.00 for a pure triplet), which makes B2GP-PLYP-D3(BJ) less sure.", "ωB97M-V": 8.22, "PBE0-D3(BJ)": 8.45, "r²SCAN-D4": 9.27, "B2GP-PLYP-D3(BJ)": 8.32}, {"member": "e⁻ + Fe(C4H6)(CO)3 → Fe(CO)3⁺ + 1,3-C4H6 + 2 e⁻", "note": "ωB97M-V lies 0.39 eV outside the other functionals' range for this value, so the main value is unsure. In smaller compounds of transition metals where it did so, CCSD(T) usually lay towards the others.", "ωB97M-V": 8.95, "PBE0-D3(BJ)": 9.34, "r²SCAN-D4": 10.5, "B2GP-PLYP-D3(BJ)": 10.89}], "agreement": {"margin": 0.05, "all methods": {"on_each_member's_sign": {"agree": 4, "disagree": 0}, "on_each_pair's_order": {"agree": 5, "disagree": 1}}, "PBE0-D3(BJ) against ωB97M-V": {"on_each_member's_sign": {"agree": 4, "disagree": 0}, "on_each_pair's_order": {"agree": 5, "disagree": 1}, "mean_difference": 0.25, "mean_absolute_difference_as_percent_of_the_mean_size": 2.9, "mean_absolute_difference_in_changes_between_members_as_percent_of_their_mean_size": 50.6}, "r²SCAN-D4 against ωB97M-V": {"on_each_member's_sign": {"agree": 4, "disagree": 0}, "on_each_pair's_order": {"agree": 5, "disagree": 1}, "mean_difference": 1.04, "mean_absolute_difference_as_percent_of_the_mean_size": 12.0, "mean_absolute_difference_in_changes_between_members_as_percent_of_their_mean_size": 130.4}, "B2GP-PLYP-D3(BJ) against ωB97M-V": {"on_each_member's_sign": {"agree": 4, "disagree": 0}, "on_each_pair's_order": {"agree": 5, "disagree": 1}, "mean_difference": 0.478, "mean_absolute_difference_as_percent_of_the_mean_size": 7.7, "mean_absolute_difference_in_changes_between_members_as_percent_of_their_mean_size": 300.0}, "CCSD(T) against ωB97M-V": {"on_each_member's_sign": {"agree": 2, "disagree": 0}, "on_each_pair's_order": {"agree": 0, "disagree": 1}, "mean_difference": 0.34, "mean_absolute_difference_as_percent_of_the_mean_size": 4.0, "mean_absolute_difference_in_changes_between_members_as_percent_of_their_mean_size": 388.9}}}, {"quantity": "the threshold at 0 K of dissociative attachment, with the electron on what remains, in eV", "methods_and_checks": ["A threshold is the least energy that an electron has to bring for the parts at rest, with no barrier or resonance calculated, and a negative one means that the step gives out energy. Single points in PySCF, in a triple-zeta basis with diffuse functions (quadruple zeta for CCSD(T)), on ωB97X-D3(BJ) structures, with a shared spin–orbit shift and, unless the value is vertical, zero-point energy. A member may never have been made. Each ion has the lowest form that any start reached. Other isomers weren't searched for, and may lie lower. Thresholds of attachment aren't checked against measurements."], "members": [{"member": "e⁻ + Fe(C4H6) → Fe⁻ + 1,3-C4H6", "note": "ωB97M-V is 0.36 eV from CCSD(T) for this value, so the main value is unsure.", "ωB97M-V": 0.64, "PBE0-D3(BJ)": 0.95, "r²SCAN-D4": 1.13, "B2GP-PLYP-D3(BJ)": 0.57, "CCSD(T)": 1.0}, {"member": "e⁻ + Fe(C4H6)(CO) → Fe(CO)⁻ + 1,3-C4H6", "note": "In ωB97M-V, Fe(C4H6)(CO) is a mixture of spins (⟨S²⟩ is 2.20, against 2.00 for a pure triplet), and no energy is corrected for that. In ωB97M-V, Fe(CO)⁻ is a mixture of spins (⟨S²⟩ is 4.17, against 3.75 for a pure quartet), and no energy is corrected for that.", "ωB97M-V": 1.36, "PBE0-D3(BJ)": 1.43, "r²SCAN-D4": 1.73, "B2GP-PLYP-D3(BJ)": 1.55, "CCSD(T)": 1.42}, {"member": "e⁻ + Fe(C4H6)(CO)2 → Fe(CO)2⁻ + 1,3-C4H6", "note": "The methods disagree on the spin of Fe(C4H6)(CO)2: the singlet is lower in r²SCAN-D4 and B2GP-PLYP-D3(BJ), by up to 0.87 eV. The relaxed Fe(C4H6)(CO)2 is taken as the triplet in every method. The methods disagree on the spin of Fe(CO)2⁻: the quartet is lower in r²SCAN-D4, by up to 0.31 eV. The relaxed Fe(CO)2⁻ is taken as the doublet in every method. Its own record has more doubts.", "ωB97M-V": 1.07, "PBE0-D3(BJ)": 1.02, "r²SCAN-D4": 1.41, "B2GP-PLYP-D3(BJ)": 1.34}, {"member": "e⁻ + Fe(C4H6)(CO)3 → Fe(CO)3⁻ + 1,3-C4H6", "note": "The methods disagree on the spin of Fe(CO)3⁻: the quartet is lower in B2GP-PLYP-D3(BJ), by up to 0.21 eV. The relaxed Fe(CO)3⁻ is taken as the doublet in every method. The double hybrid lies 1.13 eV outside the other functionals' range for this value. Either side may be wrong, as where one determinant describes a species badly. Its own record has more doubts.", "ωB97M-V": 0.97, "PBE0-D3(BJ)": 0.71, "r²SCAN-D4": 0.74, "B2GP-PLYP-D3(BJ)": 2.1}], "agreement": {"margin": 0.05, "all methods": {"on_each_member's_sign": {"agree": 4, "disagree": 0}, "on_each_pair's_order": {"agree": 3, "disagree": 3}}, "PBE0-D3(BJ) against ωB97M-V": {"on_each_member's_sign": {"agree": 4, "disagree": 0}, "on_each_pair's_order": {"agree": 5, "disagree": 1}, "mean_difference": 0.0175, "mean_absolute_difference_as_percent_of_the_mean_size": 17.1, "mean_absolute_difference_in_changes_between_members_as_percent_of_their_mean_size": 81.0}, "r²SCAN-D4 against ωB97M-V": {"on_each_member's_sign": {"agree": 4, "disagree": 0}, "on_each_pair's_order": {"agree": 5, "disagree": 1}, "mean_difference": 0.242, "mean_absolute_difference_as_percent_of_the_mean_size": 35.4, "mean_absolute_difference_in_changes_between_members_as_percent_of_their_mean_size": 96.9}, "B2GP-PLYP-D3(BJ) against ωB97M-V": {"on_each_member's_sign": {"agree": 4, "disagree": 0}, "on_each_pair's_order": {"agree": 4, "disagree": 2}, "mean_difference": 0.38, "mean_absolute_difference_as_percent_of_the_mean_size": 41.1, "mean_absolute_difference_in_changes_between_members_as_percent_of_their_mean_size": 162.8}, "CCSD(T) against ωB97M-V": {"on_each_member's_sign": {"agree": 2, "disagree": 0}, "on_each_pair's_order": {"agree": 1, "disagree": 0}, "mean_difference": 0.21, "mean_absolute_difference_as_percent_of_the_mean_size": 21.0, "mean_absolute_difference_in_changes_between_members_as_percent_of_their_mean_size": 41.7}}}]}